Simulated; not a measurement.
{"formula": "TaMoO5", "space_group": "C2/c", "property": "lattice thermal conductivity", "of": {"temperature_K": 300}, "method": {"name": "harmonic phonons by finite displacements in r²SCAN+U", "program": "Our DFT code for the forces and phonopy 4.13 for the interpolation, with our own scripts for the force constants and sums", "known_error": "In our tests of r²SCAN, 11 of 136 crystals with a measured structure had an imaginary mode, and in 7 crystals whose lowest mode was at 20i to 73i cm⁻¹, VASP's lay within 9 cm⁻¹ of it."}, "notes": ["The values leave out spin–orbit coupling.", "The remaining notes are on the crystal's structure and ground state.", "The gap in r²SCAN+U may be too narrow, but a U on Mo or W can also open a gap in a crystal that is really a metal.", "r²SCAN+U can choose the wrong magnetic order, or give one to a crystal that really has none.", "A U can give moments to a compound with one d electron that really has none, as it does the metal SrVO₃, and VO₂, whose ions really pair."], "caution": "Some of these results are doubtful; see the notes after them.", "structure": {"cell": {"a": 8.416, "b": 6.228, "c": 7.149, "beta": 115.06}, "sites": [["Ta", "4e", 0, 0.4705, 0.25], ["Mo", "4a", 0, 0, 0], ["O", "4e", 0, 0.1411, 0.25], ["O", "8f", 0.0171, 0.3168, 0.9534], ["O", "8f", 0.2424, 0.0309, 0.6309]], "relaxed_in": "r²SCAN+U (U = 2.7 eV on Mo)", "starting_structure": "a calculated one from the Alexandria database"}, "values": {"conductivity_W_per_m_K": null}, "ground_state": {"method": "r²SCAN+U", "program": "our DFT code", "energy_above_hull_meV_per_atom": 58, "magnetic_order": "ferromagnetic", "kind_of_order_is_decided_in_this_method": false}, "notes_on_the_results": {"notes": ["No conductivity was calculated, since the Boltzmann equation needs every phonon to be real.", "There are imaginary modes at 6 of the 6 wavevectors that were calculated. The lowest calculated mode is 166i cm⁻¹ at Γ. It has 76% of its kinetic energy on O and 21% on Ta, and moves the atoms mostly along a. O moves furthest. So the crystal would distort at 0 K, unless zero-point motion prevents it. Heat can make such a structure stable, which harmonic phonons can't show.", "The remaining notes are on the crystal's structure and ground state.", "The magnetic order is undecided, since the lowest states are too close to rank with confidence.", "The gap depends on the order: in r²SCAN+U and on the same k-points, another state, with opposed spins and no net moment, has a gap that is 0.33 eV wider."]}, "run_times": {"this_property": ["Our DFT code, r²SCAN+U single point, 108 runs (spin-polarised): from 14 s (14 atoms, 144 k-points) to 95 s (28 atoms, 72 k-points) on 16 vCPUs, summing to 75 min.", "Our DFT code, PBEsol+U single point, 4 runs (14 atoms, spin-polarised): from 8 s (32 k-points, light settings) to 12 s (60 k-points) on 4 vCPUs (AMD EPYC), summing to 39 s.", "Our DFT code, PBEsol+U single point (14 atoms, 245 k-points, spin-polarised): 15 s on 16 vCPUs (AMD EPYC).", "Our DFT code, PBEsol+U search for the lowest filling of the orbitals, 2 runs (14 atoms, 16 k-points, spin-polarised, light settings): 5 to 37 s each on 4 vCPUs (AMD EPYC).", "Our DFT code, PBEsol+U relaxation (14 atoms, 60 k-points, spin-polarised, 7 steps): 11 s on 16 vCPUs (AMD EPYC).", "Our DFT code, PBEsol+U single point with band energies, 3 runs (14 atoms, 245 k-points, spin-polarised): from 14 s (bands at 56 k-points) to 17 s (bands at 115 k-points) on 16 vCPUs (AMD EPYC), summing to 47 s.", "Our DFT code, PBEsol+U DFPT permittivity and Born charges with their ground state (14 atoms, 144 k-points, 144-point k-mesh for the field's response in a reduced basis, 600-point k-mesh for the sum of the electric susceptibility, spin-polarised): 3.3 min on 16 vCPUs (AMD EPYC).", "phonopy, phonon spectrum and thermal properties from given force constants (14 atoms): 5 s on 4 vCPUs (AMD EPYC).", "phonopy, phonon density of states from given force constants (14 atoms): 3 s on 4 vCPUs (AMD EPYC).", "Together these used 21 vCPU-hours."]}}